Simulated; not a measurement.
{"formula": "C17H14CuN3S", "space_group": "P-1", "property": "band gap", "method": {"name": "HSE06, without phonons or spin–orbit coupling, but for the values that name the coupling", "program": "dft", "known_error": "In our tests on 80 compounds of Cu or Ag, HSE06 missed the measured gap by 0.35 eV on average, and was usually too narrow."}, "notes": ["Coordinates of k are in the reciprocal axes of the conventional cell."], "values": {"band_gap_eV": 2.15, "gap_type": "direct", "valence_top_at": "zone-boundary point k = (0.5, −0.5, 0)", "conduction_bottom_at": "zone-boundary point k = (0.5, −0.5, 0)", "least_direct_gap_eV": 2.15, "band_gap_with_spin_orbit_eV": 2.15}, "structure": {"cell": {"a": 5.911, "b": 9.748, "c": 12.637, "alpha": 90.62, "beta": 103.54, "gamma": 97.98}, "sites": [["N", "2i", 0.0331, 0.4373, 0.2269], ["N", "2i", 0.307, 0.5072, 0.6586], ["N", "2i", 0.4044, 0.36, 0.0538], ["H", "2i", 0.0136, 0.9516, 0.3996], ["H", "2i", 0.0447, 0.1923, 0.4463], ["H", "2i", 0.0993, 0.6533, 0.2181], ["H", "2i", 0.1322, 0.5938, 0.3513], ["H", "2i", 0.1485, 0.1725, 0.9033], ["H", "2i", 0.2147, -0.0047, 0.114], ["H", "2i", 0.2495, 0.2271, 0.2028], ["H", "2i", 0.2464, 0.3061, 0.7099], ["H", "2i", 0.3425, 0.4348, 0.8161], ["H", "2i", 0.3699, 0.9484, 0.3298], ["H", "2i", 0.3405, 0.2044, 0.5906], ["H", "2i", 0.4459, 0.873, 0.7484], ["H", "2i", 0.4067, 0.3561, 0.4407], ["H", "2i", 0.4744, 0.1083, 0.8305], ["Cu", "2i", 0.1385, 0.4193, 0.0926], ["C", "2i", 0.0243, 0.5776, 0.2676], ["C", "2i", 0.0715, 0.0233, 0.1458], ["C", "2i", 0.0898, 0.154, 0.1941], ["C", "2i", 0.0851, 0.661, 0.7306], ["C", "2i", 0.1099, 0.8051, 0.5221], ["C", "2i", 0.0977, 0.8056, 0.7692], ["C", "2i", 0.1428, 0.8862, 0.4357], ["C", "2i", 0.1323, 0.0711, 0.8639], ["C", "2i", 0.2258, 0.6233, 0.6529], ["C", "2i", 0.2284, 0.4111, 0.7339], ["C", "2i", 0.2724, 0.718, 0.5676], ["C", "2i", 0.2999, 0.9022, 0.7772], ["C", "2i", 0.3165, 0.0341, 0.8238], ["C", "2i", 0.3421, 0.8836, 0.3959], ["C", "2i", 0.4325, 0.6531, 0.9814], ["C", "2i", 0.4708, 0.7143, 0.5258], ["C", "2i", 0.5052, 0.7978, 0.4412], ["S", "2i", 0.2093, 0.6687, 0.0351]], "relaxed_in": "r²SCAN+rVV10", "starting_structure": "a measured one from the Crystallography Open Database"}, "ground_state": {"method": "r²SCAN+rVV10", "program": "dft", "energy_above_hull_meV_per_atom": 221, "band_gap_eV": 1.18, "magnetic_order": "none"}, "notes_on_the_results": {"notes": ["Spin–orbit coupling doesn't change the gap in r²SCAN on this structure, and so is taken not to change HSE06's.", "The remaining notes are on the crystal's structure and ground state.", "Its volume ends 7% smaller than in the measured structure from which it began. The calculation leaves out thermal and zero-point expansion."]}, "run_times": {"this_property": ["HSE06 single point with band energies (72 atoms, 16 k-points, bands at 4 k-points): 50 s on 32 vCPUs (AMD EPYC).", "r²SCAN single point, 2 runs (72 atoms): 10 s (16 k-points) and 31 s (72 k-points) on 16 vCPUs (AMD EPYC).", "r²SCAN single point with band energies, 3 runs (72 atoms, 16 k-points): from 14 s (bands at 15 k-points) to 54 s (bands at 86 k-points) on 16 vCPUs (AMD EPYC), summing to 83 s.", "r²SCAN+SOC single point with band energies (72 atoms, 16 k-points, with a search for the band edges over many further k-points): 43 s on 16 vCPUs (AMD EPYC).", "Together these used 71 vCPU-minutes.", "Of these, the runs added for a study of the band edges with spin–orbit coupling (methods run: r²SCAN, r²SCAN+SOC) used 45 vCPU-minutes.", "A calculation may also rest on runs that weren't added for it."]}}